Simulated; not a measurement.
{"formula": "La3Ni2O7", "space_group": "Cmcm", "property": "Bader charges", "method": {"name": "r²SCAN+U (U = 2.4 eV on Ni), with Bader's analysis of the density", "program": "our DFT code", "known_error": "In our tests on over 100 crystals, our DFT code's and VASP's mean charges of an element differed by 0.01 e in the median, and by about 0.3 e at most, in perchlorates, where our DFT code's match a calculation with all the electrons."}, "notes": ["Sites are numbered by element in the order of the structure's list, and are given only where an element's atoms differ by 0.05 e or more.", "A Bader charge is not an oxidation state: in a salt it's usually smaller, and in an alloy it also counts how the atoms share the space.", "Our own script averages the atoms' charges, and gives any maximum of the density on a bond between two like atoms of a non-metal or metalloid to those atoms.", "Electrons between the atoms, as in an electride, count as an atom's unless the density has a maximum there.", "The remaining notes are on the crystal's structure and ground state.", "r²SCAN+U can choose the wrong magnetic order, or give one to a crystal that really has none."], "caution": "The crystal's structure or ground state is in some doubt; see the notes after the results.", "structure": {"cell": {"a": 20.246, "b": 5.532, "c": 5.43}, "sites": [["La", "4c", 0, 0.2512, 0.25], ["La", "8g", 0.1796, 0.239, 0.25], ["Ni", "8g", 0.0973, 0.748, 0.25], ["O", "4c", 0, 0.6854, 0.25], ["O", "8e", 0.0871, 0, 0], ["O", "8e", 0.3915, 0, 0], ["O", "8g", 0.2038, 0.7969, 0.25]], "relaxed_in": "r²SCAN+U (U = 2.4 eV on Ni)", "starting_structure": "a measured one from the Crystallography Open Database"}, "values": {"mean_charges_e": {"La": 2.12, "Ni": 1.37, "O": -1.3}, "charges_of_unlike_sites_e": {"La1": 2.16, "La2": 2.1, "O1": -1.26, "O2": -1.28, "O3": -1.27, "O4": -1.37}, "mean_basin_volumes_Å3": {"La": 17.8, "Ni": 7.6, "O": 11.9}}, "ground_state": {"method": "r²SCAN+U", "program": "our DFT code", "energy_above_hull_meV_per_atom": 5, "magnetic_order": "ferromagnetic", "kind_of_order_is_decided_in_this_method": false}, "notes_on_the_results": {"notes": ["The remaining notes are on the crystal's structure and ground state.", "The magnetic order is undecided, since the lowest states are too close to rank with confidence.", "The ground state's Fermi level lies about 1.4 eV below a gap of about 0.6 eV, with 2 holes between them for every 24 atoms.", "The crystal comes out as a metal with its U, which suits insulators: a U favours moments, and an order of charges or orbitals that would open a gap can be missed."]}, "run_times": {"this_property": ["Our DFT code, r²SCAN+U single point with Bader charges (24 atoms, 480 k-points, spin-polarised): 89 s on 16 vCPUs (AMD EPYC)."]}}